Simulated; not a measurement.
{"formula": "AgSbS2", "space_group": "C2/c", "property": "refractive index and optical absorption", "method": {"name": "r²SCAN by independent particles, moved to HSE06's gap, without excitons, local fields, phonons or spin–orbit coupling", "program": "dft", "known_error": "In our tests on 54 crystals with direct gaps over 1.2 eV, it missed the refractive index measured below the gap by 3% on average, while Abbe numbers were about a quarter too high, and absorption near the edge was often only half the measured."}, "notes": ["If p, d or f levels of Sb form a band edge, spin–orbit coupling mixes them, which can brighten a weak or forbidden transition, though not one that parity forbids, and can shrink the spread between polarisations.", "The onsets share the error of HSE06's gap. In our tests on 80 compounds of Cu or Ag, HSE06 missed the measured gap by 0.35 eV on average, and was usually too narrow.", "The remaining notes are on the crystal's structure and ground state.", "r²SCAN puts Cu's and Ag's filled d levels too high, so such a compound's gap is typically 0.6 to 1.1 eV too narrow, and can close."], "caution": "The crystal's structure or ground state is in some doubt; see the notes after the results.", "structure": {"cell": {"a": 12.797, "b": 4.626, "c": 13.273, "beta": 98.65}, "sites": [["Ag", "4a", 0, 0, 0], ["Ag", "4e", 0, 0.4914, 0.25], ["Sb", "8f", 0.2452, 0.0246, 0.8723], ["S", "8f", 0.1088, 0.3074, 0.4142], ["S", "8f", 0.1439, 0.1524, 0.699]], "relaxed_in": "r²SCAN", "starting_structure": "a calculated one from the Materials Project"}, "values": {"refractive_index_at_long_wavelengths": 2.85, "electronic_permittivity": 8.15, "refractive_index_at_589_nm": 3.27, "refractive_index_at_589_nm_by_polarisation": {"at 12° from a": 3.09, "along b": 3.12, "at 20° from c": 3.57}, "birefringence_at_long_wavelengths": 0.243, "birefringence_at_589_nm": 0.48, "abbe_number": null, "onset_of_direct_absorption_at_1_per_μm_eV": 2.31, "onset_above_band_gap_eV": 0.19, "onset_of_direct_absorption_at_10_per_μm_eV": 2.65, "direct_absorption_at_589_nm_per_μm": 0, "efficiency_of_an_ideal_solar_cell_0.5_μm_thick_by_direct_absorption_percent": 14.8}, "measured": ["Measured: size of the birefringence 0.45 (miargyrite, at 589 nm)."], "ground_state": {"method": "r²SCAN", "program": "dft", "energy_above_hull_meV_per_atom": 0, "magnetic_order": "none"}, "notes_on_the_results": {"notes": ["Every transition is moved up by 0.52 eV, which makes the least direct gap 2.28 eV, as in HSE06. The band gap in HSE06 is 2.12 eV, and without phonons nothing is absorbed between the two.", "The transition across r²SCAN's least direct gap, at Γ, is weak: its Kane energy 2|p|²/m is 0.42 eV, as a mean over polarisations. The first transition at that point whose mean Kane energy is 1 eV or more lies 0.30 eV higher.", "Some polarisation reaches 1 per μm at 2.28 eV, and at 2.39 eV all of them do, a spread of 0.11 eV. The first polarisation lies along b and the last at 9° from a, 90° apart.", "Up to 9 eV, the mean ε₂, smoothed, has a peak of 11 at 4.0 eV.", "The mean index rises by 0.4577 from 656 to 486 nm, for an Abbe number of 5.0, which doesn't count, since the crystal absorbs at or near those wavelengths.", "Sunlight (AM1.5G) offers 12.1 mA/cm² above the band gap of 2.12 eV, of which a film 500 nm thick on a mirror, with no reflection at its front, absorbs 8.9 by direct transitions. With only the radiative loss of a perfect absorber with that gap, a film's efficiency would be 14.8%.", "The remaining notes are on the crystal's structure and ground state.", "The crystal's relaxation began in space group Cc with 16 atoms in the primitive cell, and ended within 0.03 Å of the higher symmetry of space group C2/c.", "Learned potentials relaxed some other structures of this formula and put them higher, and DFT didn't calculate them, so one may still be lower."]}, "run_times": {"this_property": ["HSE06 single point with band energies (16 atoms, 30 k-points, bands at 4 k-points): 58 s on 16 vCPUs (AMD EPYC).", "r²SCAN single point with independent-particle optics, 2 runs (16 atoms, 48 k-points): 39 s (1 k-point for the optics, 28 empty bands) and 14 min (72 empty bands) on 4 vCPUs (AMD EPYC).", "Together these used 74 vCPU-minutes."]}}